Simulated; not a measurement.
{"formula": "AgCuGa2Te2Se2", "space_group": "C2", "property": "large polarons", "method": {"name": "r²SCAN+rVV10, by Fröhlich's model and Feynman's solution of it, from the band masses, the Born charges and the vibrations at Γ, with the response to a field in r²SCAN", "program": "dft", "known_error": "In our tests on six simple semiconductors and halides, the electrons' coupling lay within 20% of the value that follows from measurements in five (listed by Devreese, arXiv:cond-mat/0004497) and was half of it in CuCl (whose measured phonon we took from memory), and holes, edges of d or f bands and compounds of Pb, Bi or Po weren't tested."}, "notes": ["Spin–orbit coupling is left out. Where an edge is made of the levels of Te or Se, other than s levels, it can change that carrier's mass severalfold, and the other values change with the mass.", "Masses are in electron masses, at the polar phonons' energy from each band edge, and α is the Fröhlich coupling. The model leaves out short-range forces, which can trap a carrier whatever its α.", "The remaining notes are on the crystal's structure and ground state.", "r²SCAN+rVV10 puts Cu's and Ag's filled d levels too high, so such a compound's gap is typically 0.6 to 1.1 eV too narrow, and can close.", "With spin–orbit coupling a gap in r²SCAN+rVV10 is usually too narrow, so it needn't be nearer the real one than the gap without."], "caution": "Some of these results are doubtful; see the notes after them.", "values": {"electron_frohlich_coupling": 0.124, "electron_polaron_binding_meV": 3.2, "electron_polaron_mass_m_e": 0.083, "hole_frohlich_coupling": 0.318, "hole_polaron_binding_meV": 8.3, "hole_polaron_mass_m_e": 0.64, "mean_longitudinal_polar_phonon_meV": 26}, "structure": {"cell": {"a": 8.38, "b": 11.56, "c": 5.911, "beta": 134.21}, "sites": [["Ag", "2a", 0, 0, 0], ["Cu", "2b", 0, 0.7792, 0.5], ["Ga", "2a", 0, 0.5096, 0], ["Ga", "2b", 0, 0.2717, 0.5], ["Te", "4c", 0.2378, 0.6477, 0.9853], ["Se", "4c", 0.2315, 0.3855, 0.466]], "relaxed_in": "r²SCAN+rVV10", "starting_structure": "a calculated one from the Materials Project"}, "ground_state": {"method": "r²SCAN+rVV10", "program": "dft", "energy_above_hull_meV_per_atom": 34, "magnetic_order": "none"}, "notes_on_the_results": {"notes": ["ε∞ is 10.01 and ε₀ is 12.4, and 1/ε∞ − 1/ε₀, as a mean over directions, is 0.0191. The longitudinal polar modes that screen most lie between 21 and 30 meV.", "Electrons, at Γ: the conductivity mass is 0.082, and α uses ⟨√m⟩² = 0.079. Summed over the polar modes, α is 0.12, and with a mean phonon of 26 meV the length √(ħ/2mω) is 43.1 Å. The polaron is bound by 3.2 meV, and its mass is 0.083.", "Holes, at Γ: the conductivity mass is 0.61, and α uses ⟨√m⟩² = 0.52, over 2 bands. Summed over the polar modes, α is 0.32, and with a mean phonon of 26 meV the length √(ħ/2mω) is 16.7 Å. The polaron is bound by 8.3 meV, and its mass is 0.64. By direction and band, the masses run from about 0.080 to 1.9 or more, so one mass stands for them only roughly.", "Each band within 0.12 eV of an edge is calculated out to 0.4 Å⁻¹ from it, and interpolated smoothly between the calculated directions. The conductivity mass is from the carriers' mean squared speed in those bands, by Boltzmann's weights. Their kT is set to two fifths of the phonons' energy, so that a parabolic band's current would be carried at that energy.", "For the coupling and the range of masses, a band is taken as a parabola in each direction, which understates α and the polaron's mass where it flattens further out. Where it doesn't reach the phonons' energy, the parabola is fitted where it comes nearest to that, and is rough. In the coupling, a split-off band counts by its Boltzmann factor at 300 K, or is left out if it's over 0.04 eV away and flat in some direction. A polaron's mass is the conductivity mass times the factor that Feynman's whole solution gives for the ellipsoid that best fits its band.", "With so narrow a calculated gap, ε∞ and a light band's mass can be far off, and the polarons' values with them."]}, "run_times": {"this_property": ["r²SCAN+rVV10 finite-difference Γ-point phonons with their ground state (8 atoms, 200 k-points): 4.3 min on 16 vCPUs (AMD EPYC).", "r²SCAN DFPT permittivity and Born charges with their ground state (8 atoms, 200 k-points, further k-points of its own for the field's response): 1.9 min on 16 vCPUs (AMD EPYC).", "r²SCAN+rVV10 single point with band energies (8 atoms, 120 k-points, bands at 105 k-points): 16 s on 16 vCPUs (AMD EPYC).", "r²SCAN+rVV10 single point with band energies (8 atoms, 120 k-points, bands at 169 k-points): 99 s on 4 vCPUs (Intel Xeon).", "Together these used 1.8 vCPU-hours."]}}